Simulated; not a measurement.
{"formula": "Ga2TeSe4", "space_group": "I4/m", "property": "point defect", "of": {"defect": "Br on Se's site"}, "method": {"name": "r²SCAN+rVV10 supercell at one k-point, searched from several starting structures in PBEsol, corrected for its size, and set against HSE06's band edges", "program": "VASP 6.6.1, with our DFT code for the band edges and the permittivity, and pydefect 0.10.1 for the correction"}, "notes": ["Charges from +1 to −1 were calculated, in a supercell of 56 atoms whose images lie 12.4 Å apart. There, at one mean-value k-point, away from Γ, VASP relaxed eleven defect structures with PBEsol, and then, with r²SCAN+rVV10, the best at each charge that the defect held. A relaxation stops, often at its first step in the second functional, once it is predicted to gain under 4 meV more in the first or 8 meV in the second, and that gain is counted. One that runs out of steps may have up to 50 meV left. The size correction (after Kumagai and Oba) uses a static permittivity of 10 to 23 by axis.", "Br₂ is taken as no richer than at 1000 K and 1 bar, and all else is at 0 K.", "The remaining notes are on the crystal's structure and ground state.", "The gap in r²SCAN+rVV10 is typically 20 to 30% too narrow, by our tests."], "caution": "Some of these results are doubtful; see the notes after them.", "values": {"host_band_gap_eV": 2.2, "stable_charges": [1, 0, -1], "transition_levels": [{"charges": "+1/0", "above_valence_band_eV": 1.47, "below_conduction_band_eV": 0.73, "kind": "electron localised at the defect"}, {"charges": "0/-1", "above_valence_band_eV": 1.5, "below_conduction_band_eV": 0.7}], "formation_energy_with_fermi_level_at_valence_band_top_eV": {"+1": 0.23, "0": 1.7, "-1": 3.2}, "formation_energy_with_fermi_level_in_mid_gap_eV": 1.33, "growth_for_these_energies": {"favours_the_defect": "most", "chemical_potentials_from_elements_at_0_K_eV": {"Br": -1.08, "Se": -0.09}, "in_equilibrium_with": ["Br₂ gas at 1000 K and 1 bar", "elemental Te", "solid Ga₂Se₃ from the Materials Project"]}, "unpaired_electrons": {"+1": 0, "0": 1, "-1": 0}, "capture_of_a_carrier": {"charge_before": 0, "captures": "hole", "zero_phonon_line_eV": 1.47, "relaxation_energy_eV": 0.74, "mean_phonon_energy_meV": 16, "huang_rhys_factor": 46.1, "classical_barrier_to_nonradiative_capture_eV": 0.18, "emission_peak_if_radiative_eV": 0.72, "emission_width_at_300_K_eV": 0.47}}, "structure": {"cell": {"a": 7.509, "c": 6.402}, "sites": [["Ga", "4d", 0, 0.5, 0.25], ["Te", "2a", 0, 0, 0], ["Se", "8h", 0.1769, 0.3329, 0]], "relaxed_in": "r²SCAN+rVV10", "starting_structure": "a calculated one, made by putting other elements into a structure from the Materials Project or the Crystallography Open Database and relaxing it with the learned potential PET-OMat"}, "ground_state": {"method": "r²SCAN+rVV10", "program": "our DFT code", "energy_above_hull_meV_per_atom": 0, "magnetic_order": "none"}, "notes_on_the_results": {"notes": ["Aligned by the mean electrostatic potential, HSE06's valence-band top lies 0.29 eV below r²SCAN+rVV10's, and its conduction-band bottom 0.19 eV above r²SCAN+rVV10's, whose gap is 1.72 eV with the supercell's settings. These values leave out spin–orbit coupling, which hardly changes the ground state's gap. Unless it is said below, a deep level stays put while those edges move, so its depth changes by that edge's shift.", "At the level (+1/0) the electron is localised in an antibonding orbital around one Te (one with 1 Br and 3 Se neighbours). Its energy is taken from the orbital that it fills, in the distorted cell with that orbital empty, since r²SCAN would spread it out, and moves with the conduction-band bottom from r²SCAN to HSE06.", "At a charge of +1, it has 2 Ga at 2.55 Å, where Se had 2 Ga at 2.43 Å and 1 Te at 2.83 Å (of which 1 Te is now 3.22 Å away). At a charge of −1, it has 2 Ga at 2.71 to 2.74 Å and 1 Te at 3.13 Å, where Se had 2 Ga at 2.43 Å and 1 Te at 2.83 Å, and lies 1.0 Å off the site, and one Te atom has moved 1.2 Å off its site. At a charge of 0 the defect has the localised electron. 48% of its orbital is on one Te, with 28% on one Se and 7% on one Br nearby. The Te's 3 bonds to Se, of 2.59 to 2.83 Å, change by between −0.04 and +0.47 Å, and its bond to Br, of 3.22 Å, lengthens by 0.13 Å.", "At a charge of 0 the defect can capture a hole from the valence-band top, which frees 1.47 eV. The atoms then move, by 4.9 amu^½ Å in mass-weighted distance, and give 0.74 eV to phonons, so the emission peaks at 0.72 eV. Of that relaxation, 0.11 eV is the correction for the cell's size, mostly for the ions' polarisation beyond it. The motion and its forces are only those within the cell. By the forces that set off that motion, the phonons' mean energy is 16 meV, and so the Huang–Rhys factor is 46. That makes the band 0.26 eV wide at half its height in the cold, and 0.47 eV at 300 K. The two states' parabolas cross 0.18 eV up, which is the classical barrier to capture without light. Any error in HSE06's gap passes into these energies. Stiff modes rule the phonons' mean energy, so the Huang–Rhys factor is a lower bound. In our tests in GaN, this method's emission peaks were 0.15 to 0.9 eV too low.", "At a charge of −1 the extra electrons spread widely from each of the search's usual starting structures that settled in PBEsol, whose conduction band lies too low. So four distorted starting structures were relaxed again at a k-point where that band lies 0.31 eV higher. The lowest structure that kept those electrons localised was relaxed in r²SCAN+rVV10 at the usual k-point, and kept them there too.", "The charge 0 is stable by only 0.02 eV, which is within this method's error, so it may not be stable at all. Only the nearest neighbours are listed, so longer bonds may be left out."], "on_the_method": {"known_error": "Twenty donors' levels were 0.15 eV from measured ones on average, but the seven deeper than 0.1 eV were 0.4 off and the worst 1.4; formation energies were 0.5 eV off for Schottky and Frenkel pairs, nearly all in halides, and a like calculation of neutral oxygen vacancies was 0.8 eV off."}}, "run_times": {"this_property": ["Our DFT code, r²SCAN single point, 2 runs (7 atoms): 6 s (45 k-points) and 11 s (6×6×6 k-mesh) on 4 vCPUs (AMD EPYC).", "Our DFT code, r²SCAN single point with band energies, 3 runs (7 atoms, 45 k-points): from 6 s to 9 s (both of those: bands at 45 k-points) on 4 vCPUs (AMD EPYC), summing to 24 s.", "Our DFT code, HSE06 single point with band energies (7 atoms, 45 k-points, bands at 8 k-points): 3.1 min on 16 vCPUs (Intel Xeon).", "Our DFT code, r²SCAN single point with band energies (7 atoms, 108 k-points, bands at 4 k-points): 7 s on 4 vCPUs (Intel Xeon).", "Our DFT code, r²SCAN DFPT Γ-point phonons, permittivity and Born charges with their ground state (7 atoms, 96 k-points, further k-points of its own for the field's response): 39 s on 16 vCPUs (Intel Xeon).", "pydefect, finite-size charge corrections, 22 runs: 2 to 4 s each on 4 vCPUs (AMD EPYC), summing to 62 s.", "Its runs, timed or not, include those on the perfect crystal, and any on an element, but not those behind its hull of competing phases."]}}